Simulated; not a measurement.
{"formula": "RbNa(NH2)2", "space_group": "Pnma", "property": "electric field gradients and quadrupole couplings", "method": {"name": "r²SCAN+rVV10", "program": "dft", "known_error": "In our tests on 74 crystals, 83 quadrupole couplings of various elements lay typically 10% from the measured ones, and within 25% four times in five, though small ones can be far off."}, "notes": ["The gradients are for atoms at rest. Vzz is the tensor's principal value of largest size. A coupling is the size of eQVzz/h, for the isotope's tabulated quadrupole moment Q (Stone, IAEA, INDC(NDS)-0833, 2021). A site's number counts its element's sites in the structure's order.", "Our tests had no ²H, and no ¹⁴N in a molecule. Where water or a CH₃, NH₃ or NH₄ group turns, a measured coupling is an average, and can be far smaller.", "The remaining notes are on the crystal's structure and ground state.", "The gap in r²SCAN+rVV10 is typically 20 to 30% too narrow, by our tests."], "caution": "Some of these results are doubtful; see the notes after them.", "values": {"sites": {"Rb": {"Vzz_1e21_V_per_m2": -2.79, "asymmetry": 0.66, "isotope": "87Rb", "quadrupole_coupling_size_MHz": 9.01, "highest_NQR_line_MHz": 4.82}, "Na": {"Vzz_1e21_V_per_m2": -0.89, "asymmetry": 0.13, "Vzz_axis": "at 59° to its shortest bond (to N)", "isotope": "23Na", "quadrupole_coupling_size_MHz": 2.23, "highest_NQR_line_MHz": 1.12}, "N1": {"Vzz_1e21_V_per_m2": -7.44, "asymmetry": 0.81, "isotope": "14N", "quadrupole_coupling_size_MHz": 3.68, "highest_NQR_line_MHz": 3.5}, "N2": {"Vzz_1e21_V_per_m2": -6.95, "asymmetry": 0.88, "isotope": "14N", "quadrupole_coupling_size_MHz": 3.44, "highest_NQR_line_MHz": 3.33}, "H1": {"Vzz_1e21_V_per_m2": 3.47, "asymmetry": 0.13, "isotope": "2H", "quadrupole_coupling_size_MHz": 0.24, "highest_NQR_line_MHz": 0.188}, "H2": {"Vzz_1e21_V_per_m2": 3.63, "asymmetry": 0.11, "isotope": "2H", "quadrupole_coupling_size_MHz": 0.251, "highest_NQR_line_MHz": 0.195}, "H3": {"Vzz_1e21_V_per_m2": 3.75, "asymmetry": 0.12, "isotope": "2H", "quadrupole_coupling_size_MHz": 0.259, "highest_NQR_line_MHz": 0.202}}}, "structure": {"cell": {"a": 7.521, "b": 3.98, "c": 12.694}, "sites": [["Rb", "4c", 0.1542, 0.25, 0.2292], ["Na", "4c", 0.3541, 0.25, 0.4998], ["N", "4c", 0.1081, 0.25, 0.6244], ["N", "4c", 0.1197, 0.25, 0.8929], ["H", "4c", 0.1056, 0.25, 0.8126], ["H", "4c", 0.2555, 0.25, 0.9008], ["H", "8d", 0.0467, 0.0519, 0.5874]], "relaxed_in": "r²SCAN+rVV10", "starting_structure": "a guess, made by putting other elements into another crystal's structure, and relaxing or resizing it with learned potentials"}, "ground_state": {"method": "r²SCAN+rVV10", "program": "dft", "energy_above_hull_meV_per_atom": 0, "magnetic_order": "none"}, "notes_on_the_results": {"notes": ["Among the atoms of Na, Vzz lies along 2 different directions.", "Where the asymmetry is near 1, Vzz's sign and axis say little."]}, "run_times": {"this_property": ["r²SCAN+rVV10 single point with electric field gradients (32 atoms, 120 k-points): 20 s on 16 vCPUs (Intel Xeon)."]}}